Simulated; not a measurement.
{"formula": "MgSO4", "space_group": "Cmcm", "property": "Seebeck coefficient against doping and temperature", "of": {"carriers": "holes"}, "method": {"name": "Boltzmann equation at a constant relaxation time, on HSE06's bands with spin–orbit coupling, as our own script fitted them to its levels and r²SCAN's", "program": "The DFT code and BoltzTraP2 26.3.1"}, "notes": ["BoltzTraP2 interpolated the bands from 149 k-points that symmetry leaves distinct, and misses further points near the edges by about 1 meV.", "Each mass is that of one parabolic band with as many holes and the same conductivity or Seebeck coefficient.", "The values without an axis are for grains of all orientations side by side.", "While one sign of carrier conducts, the coefficient depends on how the relaxation time changes with energy, and not on its length. The second set of values has scattering in proportion to the density of states, which in doped crystals missed measurements by more, nearly always falling short, and sometimes had the wrong sign.", "Doping only moves the Fermi level in the static crystal's bands, which is crude at 10²¹ per cm³. Phonon drag and polarons are left out, and whether the crystal can be so doped or so heated isn't calculated.", "The remaining notes are on the crystal's structure and ground state.", "The gap in r²SCAN is typically 20 to 30% too narrow, by our tests."], "caution": "Some of these results are doubtful; see the notes after them.", "structure": {"cell": {"a": 5.184, "b": 7.899, "c": 6.464}, "sites": [["Mg", "4a", 0, 0, 0], ["S", "4c", 0, 0.351, 0.25], ["O", "8f", 0, 0.2493, 0.0621], ["O", "8g", 0.2346, 0.4622, 0.25]], "relaxed_in": "r²SCAN", "starting_structure": "a measured one from the Crystallography Open Database"}, "values": {"net_doping_per_cm3": [1e+18, 1e+19, 1e+20, 1e+21], "seebeck_coefficient_microvolt_per_K": {"300 K": [659, 462, 277, 129], "600 K": [772, 574, 378, 190], "900 K": [818, 619, 422, 227]}, "seebeck_coefficient_with_scattering_by_density_of_states_microvolt_per_K": {"300 K": [547, 350, 166, 67], "600 K": [678, 480, 287, 125], "900 K": [746, 548, 352, 168]}, "seebeck_coefficient_by_axis_microvolt_per_K": {"a": {"300 K": [670, 474, 288, 135], "600 K": [785, 586, 390, 201], "900 K": [828, 630, 432, 236]}, "b": {"300 K": [669, 472, 286, 130], "600 K": [764, 566, 369, 175], "900 K": [802, 604, 405, 208]}, "c": {"300 K": [626, 429, 242, 108], "600 K": [745, 547, 352, 172], "900 K": [802, 603, 406, 215]}}, "conductivity_over_relaxation_time_1e18_per_ohm_m_s": {"300 K": [0.013, 0.13, 1.3, 12], "600 K": [0.011, 0.11, 1.1, 10], "900 K": [0.0094, 0.094, 0.93, 8.9]}, "conductivity_over_relaxation_time_by_axis_1e18_per_ohm_m_s": {"a": {"300 K": [0.02, 0.2, 2.0, 20], "600 K": [0.019, 0.19, 1.9, 19], "900 K": [0.017, 0.17, 1.7, 16]}, "b": {"300 K": [0.0091, 0.091, 0.91, 9.2], "600 K": [0.0081, 0.081, 0.8, 7.5], "900 K": [0.0064, 0.064, 0.64, 5.9]}, "c": {"300 K": [0.0092, 0.091, 0.86, 6.2], "600 K": [0.0062, 0.061, 0.6, 5.2], "900 K": [0.0047, 0.047, 0.46, 4.2]}}, "fermi_level_below_the_valence_band_top_eV": {"300 K": [-0.12, -0.06, 0.0, 0.09], "600 K": [-0.32, -0.2, -0.08, 0.06], "900 K": [-0.54, -0.36, -0.18, 0.01]}, "conductivity_mass_in_electron_masses": {"300 K": [2.2, 2.2, 2.2, 2.4], "600 K": [2.5, 2.5, 2.5, 2.7], "900 K": [3.0, 3.0, 3.0, 3.2]}, "seebeck_mass_in_electron_masses": {"300 K": [3.6, 3.6, 3.9, 4.9], "600 K": [4.3, 4.3, 4.4, 4.4], "900 K": [4.1, 4.1, 4.1, 4.0]}, "highest_power_factor_over_relaxation_time_1e10_W_per_m_K2_s": {"300 K": 20, "600 K": 38, "900 K": 46}, "doping_at_that_power_factor_per_cm3": {"300 K": 1e+21, "600 K": 1e+21, "900 K": 1e+21}, "seebeck_coefficient_at_that_power_factor_microvolt_per_K": {"300 K": 131, "600 K": 190, "900 K": 227}, "gap_of_these_bands_eV": 7.79}, "ground_state": {"method": "r²SCAN", "program": "dft", "energy_above_hull_meV_per_atom": 0, "magnetic_order": "none"}, "notes_on_the_results": {"notes": ["The bands are r²SCAN's, corrected by a fit to HSE06's own levels at 46 k-points. Near the edges the fit misses a point that is left out of it by about 2 meV, on average.", "The bands have a gap of 7.79 eV, against a gap of 6.59 eV in r²SCAN with spin–orbit coupling.", "Within 0.3 eV of their top, the valence bands have maxima at the zone-boundary point k = (0, 1, 0) (one valley) and at the zone-boundary point k = (0, 0, 0.5) (one valley, shared by 2 bands, 0.07 eV lower). Here k is in the reciprocal axes of the conventional cell. Valleys with a barrier of under 15 meV between them count as one.", "The highest power factor is sought among the dopings of 10¹⁷ to 10²¹ per cm³ that give the coefficient the carriers' own sign, and leave the Fermi level within 0.5 eV of the gap. At 600 and 900 K it is still rising at one of those limits."], "on_the_method": {"known_error": "In our only tests with gaps over 1 eV in r²SCAN, on three oxides and TiCoSb, whose gaps reach 2.2 eV, it fell short of all 14 measured coefficients, typically by a third."}}, "run_times": {"this_property": ["r²SCAN+SOC single point with band energies, 4 runs (12 atoms, 72 k-points): from 6 s (bands at 12 k-points) to 15 s (bands at 104 k-points) on 16 vCPUs (AMD EPYC), summing to 42 s.", "Gaussian-process model of a hybrid's correction to the bands, 3 runs: 1 s each on 4 vCPUs (Intel Xeon), summing to 3 s.", "HSE06+SOC single point with band energies, 2 runs (12 atoms, 45 k-points, light settings): 57 s (bands at 15 k-points) and 59 s (bands at 19 k-points) on 16 vCPUs (AMD EPYC).", "BoltzTraP2, band interpolation and Boltzmann transport (12 atoms, 7 bands, 149 irreducible k-points): 5 s on 4 vCPUs (Intel Xeon).", "BoltzTraP2, band interpolation and search for valleys (12 atoms, 7 bands, 149 irreducible k-points): 2 s on 4 vCPUs (Intel Xeon).", "Together these used 43 vCPU-minutes."]}}